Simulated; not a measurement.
{"molecule": "SbOCl2", "what": "The cross section and rate for the ionisation of dichlorooxoantimony by electrons, with its polarisability, in the gas", "formula": "Cl2OSb", "about": "Each species is calculated as one molecule in vacuum, in its lowest form found. Molecules are chosen to fill series, and some have never been made.", "series": ["The ions of MOCl2, in the gas", "The ions of Sb(O)X2, in the gas", "The ions of SbOClₙ, in the gas"], "method": {"structure": "The lowest form found of the neutral, a doublet, from starts that the learned potential OrbMol-v2 proposed. It was relaxed in ωB97X-D3(BJ), in PySCF.", "cross_section": "The binary-encounter-Bethe (BEB) model of Kim and Rudd (Phys. Rev. A 50, 3954), a formula with no fitted constant, on the binding and kinetic energies of Hartree–Fock orbitals from PySCF 2.15.1. Those are in def2-TZVP. The level with the largest share (56%) of the orbital that ωB97X-D3(BJ)'s ion lacks is moved to ωB97M-V's vertical ionisation energy, as is any that lies above that, and the others keep Hartree–Fock's energies, which are often too deep. The rates depend strongly on those levels, so they're rougher than the peak. It's the total over all the ions that a collision gives, but leaves out excitation followed by autoionisation. Orbitals of like energies are listed together. Atoms beyond Ne have that basis uncontracted, and SBKJC core potentials, after Huo and Kim (Chem. Phys. Lett. 319, 576). Ionisation from those cores is left out.", "on_G₀W₀'s_levels": "The same sum, on ωB97X-D3(BJ)'s orbitals in that basis, with their binding energies from PySCF's G₀W₀ (density-fitted, by analytic continuation), and with no level moved. Each estimates a band of the photoelectron spectrum, without spin–orbit coupling, though beyond about 20 eV a real band often breaks up into satellites. Levels that DFT puts deeper than 40 eV only keep DFT's energies, and are marked so. A level's make-up is Löwdin's, in the free atoms' orbitals. Each spin has levels of its own, which only roughly stand for the ion's multiplets.", "dipole_and_polarisability": "ωB97M-V without its VV10 term, in PySCF, with all electrons in x2c-TZVPPall and diffuse functions. The polarisability is the electronic part alone, from the dipole in small static fields."}, "checks_against_measurements": ["On 13 measured peak cross sections of main-group molecules (etchants, CO2 and halides of Si, Ga, Ge and Sn), BEB on Hartree–Fock's levels is off by a mean of 1.54 Å² (20.6%), and it misses the limits that were set beforehand (20% in values, 50% in their differences, and 85% of those with the right sign). Its mean signed error is -9.8%, and its largest is 3.71 Å². Its differences between related molecules are 38% off, and 10 of the 11 that are clearly not zero have the right sign. On those 13, BEB on G₀W₀'s levels is off by 22.7%, and misses the limits too. On 7 more (alcohols, oxides of nitrogen and C2H2), which are too few to judge, the two are off by 12.5% and 20.6%, or 16.1% and 19.5% with a rough value for SiMe4.", "The rates, and the cross sections away from the peak, aren't checked.", "On 240 measured photoelectron bands up to 20 eV, of 50 small closed-shell molecules with no metal (matched in order), G₀W₀ is off by a mean of 0.24 eV (1.6%) and at most 1.0 eV, which passes the limit of 3% that was set beforehand. On 58 measured first bands of closed shells, many with heavy atoms, G₀W₀ is off by a mean of 0.15 eV (1.3%) and at most 0.5 eV, which passes the limit of 3% that was set beforehand. Radicals' aren't checked.", "On 16 measured polarisabilities (of hydrides, halides, three metallocenes and OsO4), ωB97M-V is off by a mean of 0.31 Å³ (3.6%), which passes the limit of 6% that was set beforehand, as do its trends. It had no case like this one, so this counts as unchecked."], "vertical_ionisation_energy_eV": {"ωB97M-V": 10.68, "PBE0-D3(BJ)": 10.55, "r²SCAN-D4": 10.45, "B2GP-PLYP-D3(BJ)": 10.64, "CCSD(T)": 10.69}, "Hartree–Fock_orbitals_[binding_eV,kinetic_eV,electrons]": [[11.2, 22.3, 2], [12.6, 24.4, 2], [12.9, 29.2, 1], [13.1, 25.4, 2], [13.3, 25.0, 1], [13.8, 41.0, 1, "moved to the ionisation energy"], [14.0, 20.2, 2], [14.4, 32.9, 1], [15.1, 39.1, 1], [15.4, 32.6, 1], [16.0, 42.9, 1], [16.1, 49.0, 1], [18.3, 63.1, 1], [20.0, 23.1, 1], [20.3, 25.8, 1], [29.6, 14.7, 2], [30.2, 17.4, 1], [30.4, 13.9, 1], [32.9, 68.2, 1], [37.3, 78.7, 1], [561.2, 794.7, 2]], "BEB_cross_section_Å²": {"12 eV": 0.166, "15 eV": 1.27, "20 eV": 3.89, "30 eV": 7.47, "50 eV": 10.4, "70 eV": 10.9, "100 eV": 10.6, "200 eV": 8.31, "500 eV": 4.82, "1000 eV": 2.91}, "its_peak": {"eV": 72, "Å²": 11.0}, "BEB_rate_coefficient_for_Maxwellian_electrons_m³_per_s": {"kT = 2 eV": {"value": 1.8e-16, "with_the_methods'_highest_and_lowest_ionisation_energies": [1.8e-16, 1.8e-16]}, "kT = 3 eV": {"value": 1.8e-15, "with_the_methods'_highest_and_lowest_ionisation_energies": [1.8e-15, 1.8e-15]}, "kT = 5 eV": {"value": 1.3e-14, "with_the_methods'_highest_and_lowest_ionisation_energies": [1.3e-14, 1.3e-14]}, "kT = 10 eV": {"value": 7.4e-14, "with_the_methods'_highest_and_lowest_ionisation_energies": [7.4e-14, 7.4e-14]}}, "on_G₀W₀'s_levels": {"G₀W₀_levels_[binding_eV,kinetic_eV,electrons,make-up]": [[11.0, 26.6, 2, "45% Cl 3p, 22% Sb 5p"], [11.7, 42.2, 1, "56% Cl 3p, 43% O 2p"], [11.9, 26.7, 2, "94% Cl 3p"], [12.1, 31.1, 1, "84% Cl 3p"], [12.4, 28.3, 2, "85% Cl 3p"], [12.5, 33.7, 1, "68% Cl 3p, 31% O 2p"], [12.9, 46.7, 1, "59% O 2p, 40% Cl 3p"], [13.0, 24.9, 1, "77% Cl 3p"], [13.2, 19.7, 1, "70% Cl 3p, 20% Sb 5p"], [13.9, 38.3, 1, "43% O 2p, 37% Cl 3p"], [14.2, 24.3, 1, "63% Cl 3p"], [14.2, 45.3, 1, "58% O 2p, 24% Cl 3p"], [14.4, 27.5, 1, "58% Cl 3p, 20% O 2p"], [15.1, 54.2, 1, "77% O 2p"], [18.4, 22.1, 2, "45% Sb 5s, 24% Cl 3p"], [25.1, 14.8, 2, "91% Cl 3s"], [25.7, 19.0, 1, "77% Cl 3s"], [25.8, 15.2, 1, "79% Cl 3s"], [28.7, 67.6, 1, "76% O 2s"], [30.8, 76.0, 1, "84% O 2s"], [524.6, 794.0, 2, "100% O 1s", "DFT's"]], "BEB_cross_section_Å²": {"12 eV": 0.135, "15 eV": 1.64, "20 eV": 4.61, "30 eV": 8.54, "50 eV": 11.6, "70 eV": 12.2, "100 eV": 11.7, "200 eV": 9.14, "500 eV": 5.27, "1000 eV": 3.17}, "its_peak": {"eV": 70, "Å²": 12.2}, "BEB_rate_coefficient_for_Maxwellian_electrons_m³_per_s": {"kT = 2 eV": 2.1e-16, "kT = 3 eV": 2.1e-15, "kT = 5 eV": 1.6e-14, "kT = 10 eV": 8.5e-14}, "agreement": "Its first level, at 10.98 eV, is 3% above ωB97M-V's vertical ionisation energy. Its peak is 11% above that on Hartree–Fock's levels, and its rate at kT = 3 eV is 21% above theirs."}, "in_ωB97M-V": {"dipole_moment_D": 2.67, "mean_polarisability_Å³": 11.0}, "atoms_in_ωB97X-D3(BJ)_Å": "Sb 0.000 0.000 0.000; O -1.240 -0.695 -1.320; Cl 1.836 0.244 -1.392; Cl -0.669 2.218 -0.063", "run_times": ["ωB97X-D3(BJ) relaxations of a neutral species, with its vibrations, and its single points in four functionals and with spin–orbit coupling, and its ions at that structure, its Hartree–Fock orbitals and its dipole in small fields, in PySCF (4 atoms): 386 s on 4 vCPUs (AMD EPYC).", "ωB97X-D3(BJ) single points of a neutral and its cation, with the neutral's Hartree–Fock orbitals and G0W0 levels, in PySCF (4 atoms): 61 s on 4 vCPUs (AMD EPYC)."]}